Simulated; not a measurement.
{"formula": "HoCo2B2", "space_group": "I4/mmm", "property": "Bader charges", "method": {"name": "r²SCAN, with Bader's analysis of the density", "program": "our DFT code", "known_error": "In our tests on ten compounds of lanthanides with 4f in the core, our DFT code's charge on the lanthanide was 0.03 to 0.08 e higher than VASP's, and no other element's differed by more."}, "notes": ["A Bader charge is not an oxidation state: in a salt it's usually smaller, and in an alloy it also counts how the atoms share the space.", "Our own script averages the atoms' charges, and gives any maximum of the density on a bond between two like atoms of a non-metal or metalloid to those atoms.", "Electrons between the atoms, as in an electride, count as an atom's unless the density has a maximum there.", "The remaining notes are on the crystal's structure and ground state.", "Ho is calculated as trivalent, with its 4f electrons held in the core, so their moment and levels are left out. Its PAW file is pslibrary's, regenerated with an added f projector that was set by agreement with VASP."], "caution": "The crystal's structure or ground state is in some doubt; see the notes after the results.", "structure": {"cell": {"a": 3.523, "c": 9.269}, "sites": [["Ho", "2a", 0, 0, 0], ["Co", "4d", 0, 0.5, 0.25], ["B", "4e", 0, 0, 0.3482]], "relaxed_in": "r²SCAN", "starting_structure": "a calculated one from the Materials Project"}, "values": {"mean_charges_e": {"Ho": 1.68, "Co": -0.22, "B": -0.62}, "mean_basin_volumes_Å3": {"Ho": 14.3, "Co": 11.1, "B": 10.5}}, "ground_state": {"method": "r²SCAN", "program": "our DFT code", "energy_above_hull_meV_per_atom": 0, "magnetic_order_without_4f_moments": "none"}, "notes_on_the_results": {"notes": ["The remaining notes are on the crystal's structure and ground state.", "Learned potentials relaxed some other structures of this formula and put them higher, and DFT didn't calculate them, so one may still be lower."]}, "run_times": {"this_property": ["Our DFT code, r²SCAN single point with Bader charges (5 atoms, 1,600 k-points): 18 s on 4 vCPUs (AMD EPYC)."]}}